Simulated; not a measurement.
{"formula": "RhZn13", "space_group": "C2/m", "property": "plasma frequency and Fermi velocity", "method": {"name": "r²SCAN", "program": "The DFT code and BoltzTraP2 26.3.1", "known_error": "In our tests on 28 metals, its plasma frequencies missed the measured ones by 13% in the median and were mostly too high, most of all in the magnets Fe and FeSn, at 1.7 and 2.6 times the measured."}, "notes": ["BoltzTraP2 interpolated the bands from 792 irreducible k-points. The sums over the Fermi surface are at 300 K, without spin–orbit coupling. The plasma frequency is Drude's, unscreened. All electrons are taken to have one mean free path λ, which isn't calculated. Correlations that make electrons heavier are left out."], "structure": {"cell": {"a": 10.762, "b": 7.434, "c": 5.082, "beta": 101.08}, "sites": [["Rh", "2a", 0, 0, 0], ["Zn", "2c", 0, 0, 0.5], ["Zn", "4i", 0.2229, 0, 0.8637], ["Zn", "4i", 0.388, 0, 0.5697], ["Zn", "8j", 0.0799, 0.3042, 0.8237], ["Zn", "8j", 0.1798, 0.1815, 0.3022]], "relaxed_in": "r²SCAN", "starting_structure": "a calculated one from the Materials Project"}, "values": {"plasma_frequency_eV": 5.51, "rms_fermi_velocity_1e5_m_per_s": 9.08, "resistivity_times_mean_free_path_1e-16_ohm_m2": 16.4, "lowest_plasma_frequency_eV": 5.45, "highest_plasma_frequency_eV": 5.57, "resistivity_times_mean_free_path_along_best_axis_1e-16_ohm_m2": 14.6, "resistivity_times_mean_free_path_along_worst_axis_1e-16_ohm_m2": 17.9}, "ground_state": {"method": "r²SCAN", "program": "dft", "energy_above_hull_meV_per_atom": 0, "magnetic_order": "none"}, "notes_on_the_results": {"notes": ["The plasma frequency is 5.57 eV at 7° from c, 5.50 along b and 5.45 at 7° from the normal to the bc plane, with a root mean square of 5.51.", "The resistivity times λ is 14.6 × 10⁻¹⁶ Ω m² at 16° from c, 17.1 along b and 17.9 at 16° from the normal to the bc plane, with a harmonic mean of 16.4."]}, "run_times": {"this_property": ["r²SCAN single point with band energies, 5 runs (14 atoms, 243 k-points): from 13 s (bands at 116 k-points) to 42 s (bands at 792 k-points) on 16 vCPUs (AMD EPYC), summing to 2.0 min.", "BoltzTraP2, band interpolation and Boltzmann transport, 3 runs (14 atoms, 5 bands): from 15 s (116 irreducible k-points) to 17 s (792 irreducible k-points) on 4 vCPUs (AMD EPYC), summing to 48 s.", "Together these used 35 vCPU-minutes."]}}